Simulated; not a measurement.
{"formula": "Ga1.958Dy0.042O3", "space_group": "C2/m", "property": "random alloy", "of": {"alloy": "(Ga1-xDyx)2O3", "x": 0.021}, "method": {"name": "r²SCAN on a special quasirandom cell of 120 atoms, at 0 K and without the entropy of mixing; the gap is HSE06's without spin–orbit coupling, self-consistent on one k-point, plus what a dense mesh adds in the end members, and with degenerate band edges averaged", "program": "Our DFT code, and icet 4.0 for the arrangement"}, "notes": ["Those differ slightly, which adds to the error of any difference between the runs, and can by itself fail a check.", "Real 4f levels can lie within the gap, and absorb light below it.", "In our tests two codes' mixing energies differed by up to 1.3 meV per atom, which here would be 0.16 eV in the interaction parameter.", "The cell holds a single Dy atom, so it shows an isolated impurity and no clusters.", "The distances are means over each shared site's 4 or 6 nearest atoms.", "Dy could take 2 kinds of site, and which it prefers wasn't sought.", "Our list of phases has no other structure of this formula, so none was compared.", "Dy is calculated as trivalent, with its 4f electrons held in the core, so their moment and levels are left out. Its PAW file is pslibrary's, regenerated with an added f projector that was set by agreement with VASP.", "Holding 4f in the core leaves false steps in formation energy from one lanthanide to the next. In our tests against measurement, and relative to La₂O₃, the sesquioxides in plain r²SCAN are bound too weakly by 0.4 eV for each Pr, 0.25 for Nd and 0.1 for Sm, and too strongly by up to 0.1 for Tb to Er and 0.2 for Tm. Gd's and Lu's, with 4f in the valence, are 0.15 and 0.2 too weak on that scale. The steps are smaller in alloys. A frozen 4f shell overstates the lanthanides' contraction. In our r²SCAN tests against measured cells, insulators' volumes were typically 2% too large with Pr or Nd and 1 to 2% too small with Dy to Tm, against 0.5% too large with Y, La or Lu.", "Coordinates of k are in the reciprocal axes of the conventional cell."], "caution": "Some of these results are doubtful; see the notes after them.", "structure": {"cell": {"a": 12.302, "b": 3.052, "c": 5.821, "beta": 103.82}, "sites": [[{"Ga": 0.979, "Dy": 0.021}, "4i", 0.0907, 0, 0.2939], [{"Ga": 0.979, "Dy": 0.021}, "4i", 0.3418, 0, 0.1869], ["O", "4i", 0.1639, 0, 0.6076], ["O", "4i", 0.1732, 0, 0.0634], ["O", "4i", 0.4952, 0, 0.7558]], "relaxed_in": "r²SCAN", "starting_structure": "one between the relaxed Ga2O3 and Dy2O3, both begun in the structure of Ga2O3, which is a measured one from the Crystallography Open Database"}, "values": {"band_gap_eV": 4.18, "band_gap_with_spin_orbit_eV": null, "gap_type": null, "valence_top_at": "near k = (1, 0.1, −0.5)", "conduction_bottom_at": "Γ", "least_direct_gap_eV": 4.19, "bowing_at_this_x_eV": null, "end_members_gaps_in_this_structure_eV": {"Ga2O3": 4.18}, "mixing_energy_meV_per_atom": 6.6, "interaction_parameter_eV_per_shared_site": 0.808, "formation_energy_eV_per_atom": -2.118, "density_g_per_cm3": 5.99, "volume_Å3_per_atom": 10.61, "volume_above_vegards_law_percent": 0.4, "mean_nearest_neighbour_distances_Å": {"Ga–O": 1.94, "Dy–O": 2.23}}, "ground_state": {"method": "r²SCAN", "program": "our DFT code", "energy_above_hull_meV_per_atom": 11}, "notes_on_the_results": {"notes": ["The direct and indirect gaps are too close to tell which is the smaller.", "The gap with spin–orbit coupling isn't given, since our DFT code can't add it with the PAW data that hold the 4f electrons of Dy in the core.", "The bowing has no value, since the end members' structures differ too much. Taken as they stand, the gaps would give 2.21 eV.", "That figure is of the gap from near k = (1, 0.1, −0.5) to Γ, which is 4.18 eV in Ga2O3 and 6.27 in Dy2O3.", "In the form that it relaxes to, Dy2O3 has a gap of 5.75 eV.", "Dy2O3 relaxes far from this structure, into space group P-3m1, and the mixing energy and Vegard's law are taken from that form.", "Among measured and predicted phases the hull is of Ga2O3 (C2/m) and Dy3Ga5O12 (Ia-3d), and lies 4 meV per atom below those end members.", "Holding 4f in the core leaves false steps in volume: in our tests it was about 2% too large with Pr or Nd and 1 to 2% too small with Dy to Tm, against about 0.5% too large with La, Y or Lu. So the end members' difference in size, and the mixing energy that comes from it, can be far off where that difference is small.", "The structure is the supercell's average, in Ga2O3's symmetry, and the atoms lie up to 0.29 Å from its sites. A learned potential took the relaxation's first steps, and DFT finished it.", "The formation energy is relative to α-Ga, hcp Dy (taken without spin, though weak 5d moments would lower it by about 20 meV per atom) and O₂ molecules."], "on_the_method": {"known_error": "In our tests on crystals other than halides to which it gave 4 to 6 eV, HSE06 missed 14 measured band gaps by 0.4 eV on average, nearly always too narrow, and 28 edges of absorption by as much, either way."}}, "run_times": {"this_property": ["Our DFT code, r²SCAN single point, 7 runs: from 6 s (10 atoms, 96 k-points) to 21 s (10 atoms, 96 k-points, spin-polarised) on 4 vCPUs, summing to 84 s.", "Our DFT code, r²SCAN relaxation, 5 runs (10 atoms): from 7 s (48 k-points, 2 steps) to 25 s (96 k-points, 6 steps) on 4 vCPUs, summing to 92 s.", "Our DFT code, r²SCAN relaxation, 2 runs: 7 s (10 atoms, 288 k-points, 2 steps) and 76 s (120 atoms, 2×2×2 k-mesh, 5 steps) on 16 vCPUs (AMD EPYC).", "Our DFT code, r²SCAN single point with band energies, 5 runs: from 5 s (5 atoms, 196 k-points, bands at 16 k-points) to 35 s (10 atoms, 96 k-points, bands at 179 k-points) on 4 vCPUs, summing to 76 s.", "Our DFT code, r²SCAN single point with band energies (120 atoms, 1 k-point, bands at 8 k-points): 43 s on 16 vCPUs (AMD EPYC).", "The learned potential PET-OMat, first guess at the structure, which DFT may not use (10 atoms): 11 s on 4 vCPUs (AMD EPYC).", "The learned potential PET-OMat, relaxations of the shaken end members, with the choice of their supercell (120 atoms): 51 s on 4 vCPUs (AMD EPYC).", "Our DFT code, HSE06 single point with band energies, 2 runs (10 atoms, bands at 6 k-points): 18 s (72 k-points) and 20 s (12 k-points) on 16 vCPUs (AMD EPYC).", "Our DFT code, HSE06 single point with band energies, 2 runs (10 atoms, bands at 6 k-points): 75 s (45 k-points) and 95 s (12 k-points) on 16 vCPUs (AMD EPYC).", "icet and the learned potential PET-OMat, search for a special quasirandom structure, and its relaxation to start DFT from (120 atoms): 85 s on 4 vCPUs (AMD EPYC).", "Our DFT code, HSE06 single point with unfolded bands (120 atoms, 1 k-point, bands at 6 k-points): 41 min on 16 vCPUs (AMD EPYC).", "Together these used 13 vCPU-hours.", "Its runs, timed or not, include those on its pure end members."]}}